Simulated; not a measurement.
{"formula": "BeI2", "space_group": "Ibam", "property": "refractive index and optical absorption", "method": {"name": "r²SCAN with spin–orbit coupling, by independent particles, with the shift that would give HSE06's gap without the coupling, and without excitons, local fields or phonons", "program": "dft", "known_error": "In our tests it missed 15 measured gaps of compounds of Tl, Pb or Bi by 0.4 eV on average, mostly too low, and eight refractive indices were 4% too high."}, "notes": ["Each transition is smeared by 0.1 eV, which limits how well an onset is placed.", "Local fields would lower the index and the absorption most for light polarised perpendicular to its chains.", "The onsets rest on HSE06's gap, which is too narrow in such halides, and leave out excitons, which lower a real edge and so take back part of that error. In our tests on five, that gap lay from 1.5 eV under the measured edge of absorption to 0.3 above it.", "The remaining notes are on the crystal's structure and ground state.", "A real form can lie above another if it is made at high pressure or temperature. DFT can also misrank two forms, as r²SCAN puts rutile above anatase, and hcp Co above bcc.", "The gap of a halide in r²SCAN+rVV10 is typically 25 to 35% too narrow, by our tests.", "With spin–orbit coupling a gap in r²SCAN+rVV10 is usually too narrow, so it needn't be nearer the real one than the gap without."], "caution": "The crystal's structure or ground state is in some doubt; see the notes after the results.", "structure": {"cell": {"a": 5.985, "b": 11.329, "c": 6.01}, "sites": [["Be", "4a", 0, 0, 0.25], ["I", "8j", 0.224, 0.1186, 0]], "relaxed_in": "r²SCAN+rVV10", "starting_structure": "a measured one from the Crystallography Open Database"}, "values": {"refractive_index_at_long_wavelengths": 1.99, "electronic_permittivity": 3.95, "refractive_index_at_589_nm": 2.04, "refractive_index_at_589_nm_by_polarisation": {"along a": 2.01, "along b": 2.02, "along c": 2.09}, "birefringence_at_long_wavelengths": 0.075, "birefringence_at_589_nm": 0.083, "abbe_number": 27, "onset_of_direct_absorption_at_1_per_μm_eV": 4.95, "onset_above_band_gap_eV": 0.51, "onset_of_direct_absorption_at_10_per_μm_eV": 5.53, "direct_absorption_at_589_nm_per_μm": 0, "efficiency_of_an_ideal_solar_cell_0.5_μm_thick_by_direct_absorption_percent": 0.0}, "measured": ["Measured: refractive index 1.988 (orthorhombic, at 589 nm, greatest principal value).", "Measured: refractive index 1.952 (orthorhombic, at 589 nm, least principal value).", "Measured: refractive index 1.954 (orthorhombic, at 589 nm, middle principal value)."], "ground_state": {"method": "r²SCAN+rVV10", "program": "dft", "energy_above_hull_meV_per_atom": 13, "magnetic_order": "none"}, "notes_on_the_results": {"notes": ["Every transition is moved up by 0.46 eV, which without the coupling would make the least direct gap 4.98 eV, as in HSE06. The coupling narrows r²SCAN's least direct gap by 0.36 eV, to 4.17 eV, which the shift makes 4.63 eV. It narrows r²SCAN's band gap by 0.34 eV, and the same change turns the 4.78 eV in HSE06 into 4.44 eV.", "Direct absorption that is under 1 per μm, but can still matter in a thick piece, begins at the least direct gap of 4.63 eV.", "Some polarisation reaches 1 per μm at 4.89 eV, and at 5.04 eV all of them do, a spread of 0.15 eV. By axis, it is first reached at 4.97 eV along a, 4.89 eV along b and 5.04 eV along c.", "Up to 12 eV, the mean ε₂, smoothed, has a peak of 10 at 7.6 eV.", "Without the coupling, by the same functional and shift, absorption would reach 1 per μm at 5.14 eV, which is 0.36 eV above its band gap of 4.78 eV; the spread between polarisations would be 0.14 eV; the index at 589 nm would be 2.04; the Abbe number would be 27.4; a film's efficiency would be 0.0%.", "The remaining notes are on the crystal's structure and ground state.", "The crystal lies 13 meV per atom above another structure of this formula, a measured one (COD 1526855) in space group I4_1/acd."]}, "run_times": {"this_property": ["r²SCAN single point, 2 runs (6 atoms): 6 s (48 k-points) and 10 s (200 k-points) on 4 vCPUs (AMD EPYC).", "r²SCAN single point with band energies, 3 runs (6 atoms, 48 k-points): from 6 s (bands at 11 k-points) to 11 s (bands at 77 k-points) on 4 vCPUs (AMD EPYC), summing to 24 s.", "HSE06 single point with band energies (6 atoms, 32 k-points, bands at 7 k-points): 15 s on 16 vCPUs (AMD EPYC).", "r²SCAN+SOC single point with band energies (6 atoms, 48 k-points, with a search for the band edges over many further k-points): 10 s on 16 vCPUs (AMD EPYC).", "r²SCAN+SOC single point with independent-particle optics (6 atoms, 75 k-points, 4,800-point k-mesh for the optics, 72 empty bands): 30 min on 16 vCPUs (AMD EPYC).", "r²SCAN single point with independent-particle optics (6 atoms, 75 k-points, 4,800-point k-mesh for the optics, 36 empty bands): 76 s on 16 vCPUs (AMD EPYC).", "r²SCAN single point with independent-particle optics (6 atoms, 75 k-points, 36 empty bands): 70 s on 4 vCPUs (AMD EPYC).", "Together these used 8.6 vCPU-hours."]}}